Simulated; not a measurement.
{"formula": "CsIO3", "space_group": "R3m", "property": "relaxed structure and ground state", "method": {"name": "r²SCAN0", "program": "dft", "in_general": "The crystal is relaxed with density functional theory in a plane-wave PAW code, using r²SCAN0, a hybrid of r²SCAN with a quarter of exact exchange, with spin. DFT starts from a learned potential's guess (PET-MAD or PET-OMat) where that lies near the starting structure, and from the starting structure too where the guess goes far. A few collinear magnetic orders are tried wherever a moment survives, and the relaxation keeps the starting symmetry unless such an order lowers it. All this is at 0 K, for perfectly ordered crystals, without zero-point energy, spin–orbit coupling, a Hubbard U or long-range dispersion forces. Here r²SCAN relaxes each crystal first and searches its magnetic orders. r²SCAN0 then relaxes it again on a coarser k-mesh, and its energy is corrected to the usual mesh by the change that r²SCAN shows between the two. In HSE06, where we tested it, that leaves an error of about 2 meV per atom in an insulator, and up to 20 in a metal. Where both functionals give a crystal no moments and a gap of over 0.15 eV, and r²SCAN shows that the coarser mesh displaces its structure, that is corrected in the same way."}, "structure": {"cell": {"a": 6.615, "c": 8.028}, "sites": [["Cs", "3a", 0, 0, 0], ["I", "3a", 0, 0, 0.4843], ["O", "9b", 0.1382, 0.8618, 0.3802]], "relaxed_in": "r²SCAN0", "starting_structure": "a calculated one from the Open Quantum Materials Database", "before_relaxation": {"space_group": "R3m", "cell": {"a": 6.53, "c": 8.004}, "sites": [["Cs", "3a", 0, 0, 0], ["I", "3a", 0, 0, 0.4803], ["O", "9b", 0.1435, 0.8565, 0.373]]}}, "values": {"volume_Å3_per_atom": 20.28, "density_g_per_cm3": 5.04, "formation_energy_eV_per_atom": -0.935, "band_gap_eV": 5.45, "least_direct_gap_eV": 5.45, "magnetic_order": "none"}, "notes_on_the_results": {"notes": ["Relaxed CsIO₃: space group R3m, 5 atoms in the primitive cell, 20.28 Å³ per atom, 5.04 g/cm³", "Neighbours: Cs has 12 O (3 at 3.21, 6 at 3.34 and 3 at 3.44 Å) [distorted CsO₁₂ cuboctahedron]. I has 3 O at 1.79 Å [IO₃ trigonal pyramid]. O has 1 I at 1.79 Å and 4 Cs (1 at 3.21, 2 at 3.34 and 1 at 3.44 Å).", "Formation energy: −0.935 eV per atom, from bcc Cs (space group Im-3m), solid I₂ (space group Cmce) and O₂ molecules.", "Magnetism: no moments.", "r²SCAN had relaxed the crystal to 20.63 Å³ per atom.", "Band gap (r²SCAN0): 5.45 eV, direct, at the zone-boundary point k = (0, 1, 0.5). On this structure r²SCAN's gap is 3.68 eV, and direct. Here k is in the reciprocal axes of the conventional cell."]}, "run_times": {"this_calculation": ["r²SCAN single point, 4 runs (5 atoms): from 6 s (108 k-points, spin-polarised) to 10 s (500 k-points) on 4 vCPUs, summing to 32 s.", "r²SCAN relaxation (5 atoms, 108 k-points, 5 steps): 7 s on 4 vCPUs (AMD EPYC).", "r²SCAN0 relaxation (5 atoms, 32 k-points, 5 steps): 26 s on 16 vCPUs (AMD EPYC).", "r²SCAN single point with band energies, 2 runs (5 atoms, 108 k-points): 6 s (bands at 17 k-points) and 9 s (bands at 69 k-points) on 4 vCPUs (Intel Xeon).", "r²SCAN0 single point (5 atoms, 54 k-points): 13 s on 16 vCPUs (AMD EPYC).", "Together these used 14 vCPU-minutes."]}}